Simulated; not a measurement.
{"formula": "Al4GeS4", "space_group": "Pa-3", "property": "refractive index and optical absorption", "method": {"name": "r²SCAN by independent particles, moved to HSE06's gap, without excitons, local fields, phonons or spin–orbit coupling", "program": "dft", "known_error": "In our tests on 54 crystals with direct gaps over 1.2 eV, it missed the refractive index measured below the gap by 3% on average, while Abbe numbers were about a quarter too high, and absorption near the edge was often only half the measured."}, "notes": ["The onsets share the error of HSE06's gap. In our tests on 150 semiconductors to which it gave 1 to 4 eV, HSE06 missed the measured gap by 0.3 eV on average, and was up to about 1 eV too narrow in ionic ones.", "Coordinates of k are in the reciprocal axes of the conventional cell.", "The remaining notes are on the crystal's structure and ground state.", "The gap in r²SCAN is typically 20 to 30% too narrow, by our tests."], "values": {"refractive_index_at_long_wavelengths": 2.49, "electronic_permittivity": 6.19, "refractive_index_at_589_nm": 2.64, "abbe_number": 13, "onset_of_direct_absorption_at_1_per_μm_eV": 3.7, "onset_above_band_gap_eV": 0.15, "onset_of_direct_absorption_at_10_per_μm_eV": 3.83, "direct_absorption_at_589_nm_per_μm": 0, "efficiency_of_an_ideal_solar_cell_0.5_μm_thick_by_direct_absorption_percent": 0.6}, "structure": {"cell": {"a": 11.526}, "sites": [["Al", "8c", 0.2213, 0.2213, 0.2213], ["Al", "24d", 0.0384, 0.5691, 0.7227], ["Ge", "8c", 0.0982, 0.0982, 0.0982], ["S", "8c", 0.4158, 0.4158, 0.4158], ["S", "24d", 0.0883, 0.7492, 0.159]], "relaxed_in": "r²SCAN", "starting_structure": "a guess, made by putting other elements into another crystal's structure, and relaxing or resizing it with learned potentials"}, "ground_state": {"method": "r²SCAN", "program": "dft", "energy_above_hull_meV_per_atom": 0, "magnetic_order": "none"}, "notes_on_the_results": {"notes": ["Every transition is moved up by 0.38 eV, which makes the least direct gap 3.62 eV, as in HSE06. The band gap in HSE06 is 3.55 eV, and without phonons nothing is absorbed between the two.", "The transition across r²SCAN's least direct gap, at a point near k = (0.29, 0, 0), is weak: its Kane energy 2|p|²/m is 0.12 eV, as a mean over polarisations. That is summed over the 2 transitions within about 0.03 eV of the lowest. The first transition at that point whose mean Kane energy is 1 eV or more lies 0.20 eV higher.", "Up to 11 eV, the mean ε₂, smoothed by 0.1 eV, has a peak of 15 at 5.1 eV."]}, "run_times": {"this_property": ["HSE06 single point with band energies (72 atoms, 4 k-points, bands at 4 k-points): 39 s on 32 vCPUs (AMD EPYC).", "r²SCAN single point with independent-particle optics (72 atoms, 3×3×3 k-mesh, 487 bands, k·p interpolation between the k-points): 66 s on 16 vCPUs (AMD EPYC).", "r²SCAN single point with independent-particle optics (72 atoms, 3×3×3 k-mesh, 1 k-point for the optics, 132 empty bands): 41 s on 16 vCPUs (AMD EPYC).", "Together these used 49 vCPU-minutes."]}}